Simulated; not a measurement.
{"property": "capture of carriers at a defect's level", "host": "SiGe, ordered as zinc blende (the real alloy is random)", "formula": "SiGe", "space_group": "F-43m", "defect": "Tc on a site of Si", "symbol": "Tc_Si", "level": "(0/-1)", "series": ["Capture at the levels of Tc_Si in SiGe, ordered as zinc blende (the real alloy is random)", "Capture at the (0/-1) level of Tc_Si in SiGe, ordered as zinc blende (the real alloy is random), alone and with a neighbouring defect", "Capture at the (0/-1) level of defects on a site of Si in SiGe, ordered as zinc blende (the real alloy is random)", "Capture at the (0/-1) level of Tc on a group-IV site, in several hosts"], "method": "Every value is calculated by DFT, and not measured, in our plane-wave PAW DFT code. Each is under its method's name: the screened hybrid HSE06; DD-r²SCAN, which is r²SCAN with a share of 1/ε∞ = 0.081 of unscreened exact exchange; the middle-range hybrid HISS; or plain r²SCAN, whose gap is too narrow. The cell has 216 sites, on r²SCAN's lattice, with a shifted 2×2×2 k-mesh and smooth cutoffs centred on 360 eV (HSE06 and HISS) and 480 eV (DD-r²SCAN and r²SCAN). The defect's runs and the band edges take large frozen cores for Ge. Each charge's start came from a search of many sites, shapes and spins in r²SCAN and HSE06. HSE06 relaxed those starts. To find two states that a downhill path joins, one charge's structure is then given the other charge and relaxed. Each method relaxed both states at those spins, and followed each along the line through the minima, with closed shells kept unpolarised. Lower electronic states were searched for at both minima's structures, and not at the other points. The points take a looser SCF tolerance than the default, which moved a test's energy by under 0.2 meV. Where the carrier leaves its orbital on the defect, the difference of the two curves is extended as a straight line. Levels have Kumagai and Oba's correction (Phys. Rev. B 89, 195205), and count from that method's own band edges. Cross-sections follow Alkauskas, Yan and Van de Walle (Phys. Rev. B 90, 075202), on each method's anharmonic curves. All take HSE06's electron–phonon coupling with the bands within 26 meV of the edge, uncorrected for the cell's charge, and a point charge's Sommerfeld factor at HSE06's harmonic mean mass. That analysis is by our own code. There is no spin–orbit coupling, dispersion term, vibrational entropy or narrowing of the gap by vibrations.", "lab_check": {"result": "This kind missed most of the marks that were set before it was compared with measurements. Only its levels passed. The figures are HSE06's, mostly for Si, Ge and GaN, and no gate oxide or silicon nitride was checked.", "levels": "Passed in HSE06 and DD-r²SCAN, and missed in the other two. 55 of 57 were found, and missed by 0.13 eV on average (10% of the gap), and by up to 0.67. DD-r²SCAN's missed by 0.13, HISS's by 0.18 and r²SCAN's by 0.28. Differences within a host missed by 0.14 eV, which is 90% of their mean size, though those over 0.2 eV had the right sign in 93% of pairs. The only three in oxides (Ga₂O₃ and ZnO) were all about 0.4 eV too shallow (34 to 71% of their depth). HSE06's gaps of GaN and AlN are 8% too narrow, and the other hybrids' 5 to 16% too wide. Oxides' gaps may be further off.", "relaxation_energies": "Missed. 20 were too large by 0.17 eV on average (53% of the measured mean), as an offset and not a factor, and the other hybrids' were larger still. In GaN about 0.07 eV of that comes from how the measured ones are defined. Changes within a host were good to 28%, and those over 0.1 eV had the right sign in 96% of pairs. Ten phonon energies were 37% too low, largely as they leave out the ions beyond the cell.", "light": "Missed. All 16 energies were too low, by 0.45 eV on average (17%; DD-r²SCAN's missed by 12% and HISS's by 11%) and by up to 1.3 in ZnO, though changes over 0.2 eV within a host all had the right sign. Ten widths in GaN were within 11% on average, but their order was unreliable.", "cross_sections": "Missed badly. 30 of 44 got a value. The 16 that release under three times their relaxation energy were off by a median factor of 10, and by up to 10⁵. The other 14 were off by a median factor of about 6,000, and by up to 10¹⁰ or more, nearly all too low, as were all 7 at attractive centres.", "barriers": "Missed. The cross-sections' own had a value for only 11, which missed by 0.02 eV on average, or as much as their size. Of the 16 classical barriers on the curves, 8 were under 0.1 eV, and the rest were 0.12 to 2.3 eV. So a high barrier or a small cross-section here doesn't show that the real capture is slow."}, "known_error": "A random sample, of 69 levels of 25 defects, was repeated in HSE06 in a cell about twice as large, at one k-point. In gaps over 2 eV the levels moved by 0.3% of the gap on average, the relaxation energies by 1.5% of their mean and the barriers by 5% of theirs. In narrower gaps those were 1.3%, 7% and 27%, the last mostly in a few cases. Cross-sections typically moved under twofold, but at worst by over 10⁵ (in Ge). By the later, fuller set of those repeats, about one in nine distances between the minima, and one in seven Huang–Rhys factors, moved by 10% or more. Searching 26 crossings in all coordinates changed their barriers by about 20% of their mean, and lowered 5 by over 0.1 eV. In a small cell, VASP's HSE06 repeated 172 sums of the two relaxation energies to 0.3% of their mean in the wider gaps, and to 0.5% in the narrower. In one more it ended in another electronic state, and was 55% higher. A barrier that rests on an extended curve is rough. Searching 47 defects again, with three times the random moves, found a state that was over 0.1 eV lower at 5 of their 154 stable charges (3%), all in oxides.", "definitions": "Q is the mass-weighted distance along the straight line from the higher charge's minimum (x = 0) to the lower's (x = 1). A charge's relaxation energy is its energy at the other's structure above its own minimum. Its phonon energy is from the cell's curvature along Q about that minimum, and its Huang–Rhys factor counts the phonons in its relaxation. A barrier on the curves is the least classical energy at which the two states meet, with the carrier at its band's edge. Tunnelling or a crossing off the line can make a real activation energy far lower, and a repulsive centre's field adds to it. Marcus's is (released − λ)²/4λ, for the mean relaxation energy λ, where the two are within twofold. A capture is inverted if it releases more than the final charge's relaxation energy. Light's energies are vertical ones, between the level and that band's edge. They're given where they lie in the gap and both charges keep the carrier on the defect, and don't show that it glows. A width is at half height, for a Gaussian. It takes one vibration along the line for all those in the cell, and so is narrower than they would give wherever soft and stiff ones both take part. A cross-section is for direct capture by many phonons alone, into one final structure, and is the coefficient over √(3kT/m), with the density-of-states mass. It leaves out capture through excited or hydrogen-like states, other vibrations, Auger capture and light, so a real one can be far larger. The carrier is taken to be in its band, though many oxides trap holes by themselves. A host's atom between the sites, with an empty site beside it, has sometimes just swung aside by about 1 Å, with its bonds whole. A small v is a vacancy.", "band_gap_eV": {"HSE06": 1.09, "DD-r²SCAN": 1.1, "HISS": 1.35, "r²SCAN": 0.77}, "level_above_valence_band_eV": {"HSE06": 0.43, "DD-r²SCAN": 0.42, "HISS": 0.69, "r²SCAN": 0.22}, "distance_between_the_minima_u½Å": {"HSE06": 0.84, "DD-r²SCAN": 0.83, "HISS": 0.82, "r²SCAN": 0.8}, "longest_move_of_an_atom_Å": {"HSE06": 0.04, "DD-r²SCAN": 0.04, "HISS": 0.04, "r²SCAN": 0.04}, "states": [{"charge": 0, "net_spin_μB": 1, "structure_in_HSE06": "One Tc lies on a 4-fold site of Si, with 4 Ge at 2.43 Å.", "relaxation_energy_eV": {"HSE06": 0.06, "DD-r²SCAN": 0.05, "HISS": 0.06, "r²SCAN": 0.05}, "phonon_energy_meV": {"HSE06": 25, "DD-r²SCAN": 25, "HISS": 27, "r²SCAN": 25}, "Huang_Rhys_factor": {"HSE06": 2.2, "DD-r²SCAN": 2.1, "HISS": 2.2, "r²SCAN": 1.9}}, {"charge": -1, "net_spin_μB": 0, "structure_in_HSE06": "One Tc lies on a 4-fold site of Si, with 4 Ge at 2.39 Å.", "relaxation_energy_eV": {"HSE06": 0.06, "DD-r²SCAN": 0.06, "HISS": 0.06, "r²SCAN": 0.05}, "phonon_energy_meV": {"HSE06": 26, "DD-r²SCAN": 26, "HISS": 28, "r²SCAN": 26}, "Huang_Rhys_factor": {"HSE06": 2.2, "DD-r²SCAN": 2.1, "HISS": 2.2, "r²SCAN": 1.9}}], "electron_capture": {"reaction": "Tc_Si(0) + e⁻ → Tc_Si(-1)", "centre": "neutral", "energy_released_eV": {"HSE06": 0.66, "DD-r²SCAN": 0.68, "HISS": 0.67, "r²SCAN": 0.55}, "barrier_on_the_curves_eV": {"HSE06": 1.39, "DD-r²SCAN": 1.5, "HISS": 1.29, "r²SCAN": 1.11}, "Marcus's_barrier_eV": {"HSE06": 1.61, "DD-r²SCAN": 1.77, "HISS": 1.57, "r²SCAN": 1.29}, "emitted_light_eV": {"HSE06": 0.6, "DD-r²SCAN": 0.62, "HISS": 0.61, "r²SCAN": 0.5}, "its_width_at_0_K_eV": {"HSE06": 0.09, "DD-r²SCAN": 0.09, "HISS": 0.09, "r²SCAN": 0.08}, "absorbed_light_that_frees_the_carrier_eV": {"HSE06": 0.72, "DD-r²SCAN": 0.74, "HISS": 0.72, "r²SCAN": 0.6}, "doubts_on_the_cross_section": "In HSE06 the capture releases over three times its relaxation energy, where one vibration gives far too little, and other routes usually take over.", "direct_multiphonon_cross_section_at_300_K_cm²": {"HSE06": "under 1e-24", "DD-r²SCAN": "under 1e-24", "HISS": "under 1e-24", "r²SCAN": 1.6e-23}, "in_HSE06": {"coupling_eV_per_u½Å": 0.045, "coupling_taken_at": "Tc_Si(0)", "Sommerfeld_factor_at_300_K": 1.0}}, "hole_capture": {"reaction": "Tc_Si(-1) + h⁺ → Tc_Si(0)", "centre": "attractive", "energy_released_eV": {"HSE06": 0.43, "DD-r²SCAN": 0.42, "HISS": 0.69, "r²SCAN": 0.22}, "barrier_rests_on_an_extended_curve_in": "HSE06, HISS and r²SCAN", "barrier_on_the_curves_eV": {"HSE06": 0.76, "DD-r²SCAN": 0.78, "HISS": 2.06, "r²SCAN": 0.18}, "Marcus's_barrier_eV": {"HSE06": 0.61, "DD-r²SCAN": 0.59, "HISS": 1.68, "r²SCAN": 0.15}, "emitted_light_eV": {"HSE06": 0.37, "DD-r²SCAN": 0.36, "HISS": 0.63, "r²SCAN": 0.17}, "its_width_at_0_K_eV": {"HSE06": 0.09, "DD-r²SCAN": 0.09, "HISS": 0.09, "r²SCAN": 0.08}, "absorbed_light_that_frees_the_carrier_eV": {"HSE06": 0.49, "DD-r²SCAN": 0.47, "HISS": 0.74, "r²SCAN": 0.27}, "doubts_on_the_cross_section": "In HSE06 the capture releases over three times its relaxation energy, where one vibration gives far too little, and other routes usually take over. The coupling along the line is very weak, as it is where symmetry forbids it, so other vibrations, or a band just past the edge, may carry the capture. An attractive centre often captures much faster through its hydrogen-like states.", "direct_multiphonon_cross_section_at_300_K_cm²": {"HSE06": "under 1e-24", "DD-r²SCAN": "under 1e-24", "HISS": "under 1e-24", "r²SCAN": 2.3e-21}, "in_HSE06": {"coupling_eV_per_u½Å": 0.0, "coupling_taken_at": "Tc_Si(0)", "Sommerfeld_factor_at_300_K": 5.4}}, "agreement_between_methods": {"the_level_lies": {"in the gap's lower half": "HSE06, DD-r²SCAN and r²SCAN", "in the gap's upper half": "HISS"}, "the_lower_barrier_on_the_curves_is": {"the hole's": "HSE06, DD-r²SCAN and r²SCAN", "the electron's": "HISS"}, "the_electron's_capture_is": {"inverted": "HSE06, DD-r²SCAN, HISS and r²SCAN"}, "the_hole's_capture_is": {"inverted": "HSE06, DD-r²SCAN, HISS and r²SCAN"}, "range_of_λ_among_the_hybrids_as_percent_of_its_mean": 6}, "atoms_in_HSE06": {"orbital_that_takes_the_carrier": "By Löwdin's projections at x = 0.5 and one k-point, which can make like atoms differ, it has 78% on Tc1 (mostly d), and 2% on the half of the atoms that is furthest from the defect.", "bonds_and_near_distances_that_change_most_Å_from_0_to_-1": ["Ge2–Tc1 2.426 → 2.389", "Ge4–Tc1 2.426 → 2.389", "Ge3–Tc1 2.426 → 2.389", "Ge1–Tc1 2.425 → 2.389", "Ge5–Si1 2.406 → 2.399", "Si2–Ge6 2.406 → 2.399"], "columns": "atom | place at x = 0, in Å from the defect's middle | move to x = 1, in Å | moments at x = 0 and 1, in μB", "nearest_atoms": ["Tc1 | 0.00 0.00 0.00 | 0.00 0.00 0.00 | 1.00 0.00", "Ge1 | 1.39 -1.40 1.40 | -0.01 0.02 -0.02 | -0.01 0.00", "Ge2 | 1.40 1.40 -1.40 | -0.01 -0.02 0.02 | -0.01 0.00", "Ge3 | -1.39 -1.40 -1.40 | 0.01 0.02 0.02 | -0.01 0.00", "Ge4 | -1.39 1.40 1.40 | 0.01 -0.02 -0.02 | -0.01 0.00", "Si1 | -0.02 2.78 -2.78 | 0.02 0.00 0.00 | 0.01 0.00", "Si2 | -0.02 -2.78 2.78 | 0.02 0.00 0.00 | 0.01 0.00", "Ge5 | 1.39 4.16 -4.16 | -0.01 0.00 0.00 | 0.00 0.00", "Ge6 | 1.39 -4.16 4.16 | -0.01 0.00 0.00 | 0.00 0.00"]}, "curves_in_HSE06": {"columns": "x | Q in u½Å | the cell's energy in eV above its own minimum, of Tc_Si(0) | of Tc_Si(-1). Brackets mark a point that the curve leaves out, as one charge's electrons are changing their state there or before it, and a dash one that wasn't obtained.", "points": ["-7.39 | -6.22 | 2.578 | 3.476", "-5.30 | -4.46 | 1.384 | 2.044", "-3.38 | -2.85 | 0.586 | 1.030", "-1.59 | -1.34 | 0.134 | 0.374", "0.00 | 0.00 | 0.000 | 0.058", "0.25 | 0.21 | 0.003 | 0.033", "0.50 | 0.42 | 0.014 | 0.015", "0.75 | 0.63 | 0.031 | 0.004", "1.00 | 0.84 | 0.056 | 0.000", "2.55 | 2.14 | 0.375 | 0.146", "4.11 | 3.46 | 1.009 | 0.615", "5.62 | 4.74 | (1.918) | 1.417", "7.16 | 6.03 | – | 2.620"]}, "host_crystal": {"primitive_cell_Å": ["2.7734 -2.7734 0.0000", "-2.7734 0.0000 -2.7734", "2.7734 2.7734 0.0000"], "supercell_matrix": [[3, 6, 3], [3, 0, 3], [3, 0, -3]], "nearest_image_Å": 16.6, "means_over_directions_in_HSE06": {"optical_permittivity": 12.37, "static_permittivity": 12.4}, "masses_of_one_band_and_valley_in_HSE06": {"electron": {"density_of_states": 0.33, "harmonic_mean": 0.26}, "hole": {"density_of_states": 0.46, "harmonic_mean": 0.16}}}, "run_times": ["HSE06 relaxation and search for lower electronic states in our DFT code, 3 runs (216 atoms): 32 to 82 s each on one H200.", "HSE06 in our DFT code: both charges' relaxations, the points of both curves, and the searches for lower electronic states (216 atoms): 527 s on one H100.", "HSE06 relaxation of the perfect supercell, and band edges in the primitive cell, in our DFT code (216 atoms): 20 s on one H200.", "HSE06 electron–phonon couplings with the band edges in our DFT code (216 atoms): 278 s on one H200.", "DD-r²SCAN in our DFT code: both charges' relaxations, the points of both curves, and the searches for lower electronic states (216 atoms): 855 s on one H200.", "DD-r²SCAN relaxation of the perfect supercell, and band edges in the primitive cell, in our DFT code (216 atoms): 28 s on one H100.", "HISS in our DFT code: both charges' relaxations, the points of both curves, and the searches for lower electronic states (216 atoms): 777 s on one H100.", "HISS relaxation of the perfect supercell, and band edges in the primitive cell, in our DFT code (216 atoms): 24 s on one H200.", "r²SCAN in our DFT code: both charges' relaxations, the points of both curves, and the searches for lower electronic states (216 atoms): 2,656 s on 32 vCPUs (AMD EPYC).", "r²SCAN relaxation of the perfect supercell, and band edges in the primitive cell, in our DFT code (216 atoms): 160 s on 32 vCPUs (Intel Xeon)."]}